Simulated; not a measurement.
{"step": "Ta(CH3OH)(NH)* → Ta(NH)* + CH3OH*", "face": "ε-TaN(10-11)", "about": "Part of a network of reactions for the thermal atomic layer deposition of TaN on itself. The slab was cut from the crystal at rev-vdW-DF2's lattice (a = 5.210, c = 2.913 Å), and is 9.2 Å thick, with its lowest 58% of atoms held and N outermost. In rev-vdW-DF2 it had the lowest surface energy of 12 endings with the film's own formula, of 4 low-index faces that aren't polar, each in its smallest cell. In rev-vdW-DF2's tests of this slab with Cl, CO and an adatom, a finer k-mesh than the energies' moved an energy of adsorption by up to 0.02 eV (0.7%), a wider cell (where the site was the same) by 0.006 eV (0.3%), and more held layers by 0.03 eV (1.1%), where the percentages are of those energies' mean size. Vibrations are taken on a rigid slab, so by the reduced mass the stretch of a bond to one of its N, other than H's, can be a quarter or more too low. The film is taken to be this form of the crystal, though it may grow in another, or be amorphous.", "method": "Plane-wave PAW DFT in our DFT code. rev-vdW-DF2 made the structures and vibrations, from starts that learned potentials proposed, and r²SCAN+rVV10, optB88-vdW and RPBE are single points on those structures. optB88-vdW is close kin to rev-vdW-DF2, so their agreement shows little, and RPBE has no dispersion, so it binds large fragments too weakly. A star marks what is adsorbed. Each fragment is alone in its cell on a clean face, where a film that grows is crowded and rough. Energies are electronic, with no zero-point energy unless they say so. The slab is Ta48N48, with its lowest 56 atoms held, in a cell of 1.12 nm² by 27.5 Å, with a dipole correction. Its k-mesh is 2×2 shifted for structures and 3×3 shifted for energies, which are extrapolated from a Gaussian smearing of 0.2 eV. Each energy had a search for lower electronic states. rev-vdW-DF2's also tested for a magnet, and the other methods have spin only where it found one. Wavenumbers are with the slab held still, so by the reduced mass the stretch of a bond to one of its atoms is too low, by up to about half where that atom is much the lighter. Reactants and products are each at their lowest found, and apart, from runs that aren't among those timed here. Atoms count as bonded within 1.22 times the sum of their covalent radii plus 0.1 Å, and hollows of different stacking aren't told apart.", "search": "The learned potential PET-MAD began 18 scans and 40 guesses with the bonds half made, and refined the lowest, which it also tried at 24 other places. Another learned potential climbed from 32 copies of the lowest tops. DFT tried 3 of the lowest paths, and a lower one may exist. Moves between sites and conformers are taken to be faster than the step. One calculator jumped between all these structures, which is the likely cause of any warning on its trajectory's energy.", "known_errors": ["Against 15 barriers of small molecules on Ru, Rh, Ir and NiAl, derived from measurements (three are those of functionals that match molecular beams, one of them RPBE), the mean absolute error was 0.41 eV (46% of the mean size) in rev-vdW-DF2, 0.50 (55%) in r²SCAN+rVV10, 0.35 (39%) in optB88-vdW and 0.16 (18%) in RPBE. On average rev-vdW-DF2 put the 7 from the gas 0.56 eV (77%) too low, the 5 splittings on the surface 0.29 eV (31%) too low and the 3 recombinations 0.28 eV (22%) too high. In rev-vdW-DF2, 29 differences between them of over 0.2 eV (0.87 on average) were 58% off, and 86% had the right sign. So rev-vdW-DF2 missed our pass mark (0.2 eV and 25%, with differences under 50% off and 85% right in sign). RPBE met it. Trends between faces are barely tested. No measured case had a halogen, a precursor or a large ligand, or was on Mo or a silicide.", "In all 26 whole reactions that were checked against tabulated enthalpies (of metal halides, carbonyls and RuO₄), all four methods put the way from the gaseous precursor to the film too far uphill, by a mean 1.6 to 1.9 eV a molecule (47% to 57% of the mean size). Their spread doesn't show this error, and how it's shared among the steps is unknown.", "A random 162 steps were searched again on PET-MAD alone, about three times as hard and from another seed. In rev-vdW-DF2 its top was over 0.1 eV lower (about 14% of a typical barrier) in 24, and that much higher in 11. Only 10 of the lower ones were converged saddles that lead to the products, and those were at most 0.5 eV lower.", "As a test of the program alone, VASP made r²SCAN+rVV10 single points on the same structures for 1099 steps of smaller fragments without spin. Its barriers differed from our DFT code's by a mean 0.004 eV (0.6% of their mean size), and by at most 0.03."], "outcome": "The top is a saddle that was converged on DFT's forces, with a negative curvature along its mode. DFT relaxations from its two sides gave the structures before and after it. Those could stop at 0.05 eV/Å, so either may be a shelf and no true minimum.", "top_above_the_reactants_eV": {"r²SCAN+rVV10": 1.27, "optB88-vdW": 1.15, "RPBE": 0.9}, "reaction_energy_eV": {"rev-vdW-DF2": -0.15, "r²SCAN+rVV10": -0.15, "optB88-vdW": -0.18, "RPBE": -0.11, "range": "0.07 eV, 47% of their mean size (0.03 eV without RPBE)", "signs": "agree"}, "rates": {"about": "By transition-state theory, at kT/h over the highest in free energy of the top and the two sides, with no tunnelling, diffusion or count of equivalent paths. Where two fragments meet, a constant is per site, and is to be multiplied by both coverages. The adsorbate's atoms vibrate harmonically on a rigid slab, with imaginary modes and those under 50 cm⁻¹ raised to that, which understates the entropy of what is loosely bound.", "°C": [200, 300, 400], "forward": {"rev-vdW-DF2_zero_point_change_to_the_top_eV": -0.04, "rev-vdW-DF2_prefactor_over_the_top_at_300_°C_per_s": "1.5e+13", "log10_rate_constant_per_s": {"rev-vdW-DF2": [1.8, 3.9, 5.3], "r²SCAN+rVV10": [0.0, 2.4, 4.0], "optB88-vdW": [1.3, 3.4, 4.9], "RPBE": [3.9, 5.6, 6.8], "range": [3.9, 3.2, 2.8], "range_without_RPBE": [1.8, 1.5, 1.3]}}, "backward": {"rev-vdW-DF2_zero_point_change_to_the_top_eV": -0.06, "rev-vdW-DF2_prefactor_over_the_top_at_300_°C_per_s": "1.8e+13", "log10_rate_constant_per_s": {"rev-vdW-DF2": [0.5, 2.8, 4.4], "r²SCAN+rVV10": [-1.2, 1.4, 3.2], "optB88-vdW": [-0.3, 2.1, 3.8], "RPBE": [3.0, 4.9, 6.2], "range": [4.2, 3.5, 3.0], "range_without_RPBE": [1.7, 1.4, 1.2]}}}, "in_rev-vdW-DF2": {"apart": {"Ta(CH3OH)(NH)*": "Ta to 1 N and 4 Ta; N to 2 Ta", "Ta(NH)*": "Ta to 1 N and 4 Ta; N to 2 Ta", "CH3OH*": "O to 1 Ta"}, "along_the_path": {"before": {"eV_against_the_top_on_the_structures_mesh": -0.6, "parting_Ta1–O6_Å": 2.25, "bonded": "Ta to 2 N and 4 Ta; N to 1 Ta"}, "top": {"eV_against_the_top_on_the_structures_mesh": 0.0, "parting_Ta1–O6_Å": 2.93, "bonded": "Ta to 2 N and 4 Ta; N to 1 Ta"}, "after": {"eV_against_the_top_on_the_structures_mesh": -0.89, "parting_Ta1–O6_Å": 4.47, "bonded": "Ta to 2 N and 4 Ta; O to 1 Ta; N to 1 Ta"}}, "at_the_top": {"bonds_to_the_slab_Å": {"Ta1–N(s)": [2.01, 2.04], "Ta1–Ta(s)": [2.83, 2.88, 3.0, 3.37], "N8–Ta(s)": [2.19]}, "own_bonds_Å": {"C2–O6": 1.45, "O6–H7": 1.0, "Ta1–N8": 1.91, "N8–H9": 1.02}, "bader_charge_e": 0.45, "bader_charges_e": {"Ta1": 1.59, "C2": 0.45, "H3": 0.01, "H4": 0.02, "H5": 0.03, "O6": -1.12, "H7": 0.48, "N8": -1.4, "H9": 0.39}, "work_function_eV": {"clean": 4.28, "with_it": 3.58}, "d_band_centre_of_the_bonded_atoms_when_clean_eV": 0.95, "largest_move_of_a_slab_atom_Å": 0.2, "wavenumbers_cm-1": "101i 68 74 100 113 129 131 133 153 178 305 425 618 619 732 936 1033 1127 1278 1407 1442 1454 2931 2996 3046 3141 3472", "structure_Å": "Ta1 0.00 0.00 0.96; C2 -3.28 1.08 3.20; H3 -3.26 0.08 3.65; H4 -4.32 1.39 3.02; H5 -2.80 1.79 3.89; O6 -2.51 1.12 1.97; H7 -2.98 0.57 1.28; N8 1.75 0.40 1.62; H9 2.58 0.44 2.21; Ta(s) -1.76 0.23 -1.31; Ta(s) 0.21 2.83 -0.86; Ta(s) 0.24 -2.39 -0.84; N(s) 0.33 0.77 -0.86; Ta(s) 2.45 0.16 -0.44; N(s) -1.33 -1.34 0.17"}}, "run_times": ["a search for a fragment's poses with the learned potential PET-MAD (105 atoms): 750 s on 16 vCPUs (AMD EPYC).", "a search for a step's saddles with the learned potential PET-MAD (105 atoms): 1,574 s on 16 vCPUs (Intel Xeon).", "rev-vdW-DF2 search for a saddle and its ends in our DFT code, with the learned potential PET-MAD choosing the steps, 2 runs (105 atoms): 2,628 to 4,739 s each on 16 vCPUs (AMD EPYC, Intel Xeon).", "rev-vdW-DF2 relaxation of a slab in our DFT code (96 atoms): 72 s on 16 vCPUs (AMD EPYC).", "rev-vdW-DF2 single point on a slab in our DFT code, with a search for lower electronic states, 2 runs (96 atoms): 88 to 674 s each on 16 vCPUs (AMD EPYC, Intel Xeon).", "r²SCAN+rVV10 single point on a slab in our DFT code, with a search for lower electronic states, 2 runs (96 to 105 atoms): 280 to 1,590 s each on 16 vCPUs (AMD EPYC, Intel Xeon).", "optB88-vdW single point on a slab in our DFT code, with a search for lower electronic states, 2 runs (96 to 105 atoms): 127 to 152 s each on 16 vCPUs (Intel Xeon).", "RPBE single point on a slab in our DFT code, with a search for lower electronic states, 2 runs (96 to 105 atoms): 103 to 166 s each on 16 vCPUs (AMD EPYC, Intel Xeon).", "searches for saddles and their ends with a learned potential, and not DFT (105 atoms): 37 s on one shared H100.", "rev-vdW-DF2 single point on a slab in our DFT code, with a search for lower electronic states (105 atoms): 422 s on 32 vCPUs (AMD EPYC).", "rev-vdW-DF2 force constants of an adsorbate by finite differences in our DFT code, 2 runs (105 atoms): 1,178 to 1,463 s each on 16 vCPUs (AMD EPYC)."]}